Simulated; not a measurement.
{"formula": "SrLaB12", "space_group": "P4/mmm", "property": "plasma frequency and Fermi velocity", "method": {"name": "r²SCAN", "program": "The DFT code and BoltzTraP2 26.3.1", "known_error": "In our tests on 28 metals, its plasma frequencies missed the measured ones by 13% in the median and were mostly too high, most of all in the magnets Fe and FeSn, at 1.7 and 2.6 times the measured."}, "notes": ["BoltzTraP2 interpolated the bands from 147 irreducible k-points. The sums over the Fermi surface are at 300 K, without spin–orbit coupling. The plasma frequency is Drude's, unscreened. All electrons are taken to have one mean free path λ, which isn't calculated. Correlations that make electrons heavier are left out."], "values": {"plasma_frequency_eV": 4.02, "rms_fermi_velocity_1e5_m_per_s": 9.03, "resistivity_times_mean_free_path_1e-16_ohm_m2": 27.8, "lowest_plasma_frequency_eV": 3.69, "highest_plasma_frequency_eV": 4.17, "resistivity_times_mean_free_path_along_best_axis_1e-16_ohm_m2": 25.8, "resistivity_times_mean_free_path_along_worst_axis_1e-16_ohm_m2": 33.0}, "structure": {"cell": {"a": 4.166, "c": 8.34}, "sites": [["Sr", "1a", 0, 0, 0], ["La", "1b", 0, 0, 0.5], ["B", "2h", 0.5, 0.5, 0.1013], ["B", "2h", 0.5, 0.5, 0.3997], ["B", "8t", 0.2015, 0.5, 0.2507]], "relaxed_in": "r²SCAN", "starting_structure": "a calculated one from the Materials Project"}, "ground_state": {"method": "r²SCAN", "program": "dft", "energy_above_hull_meV_per_atom": 0, "magnetic_order": "none"}, "notes_on_the_results": {"notes": ["The plasma frequency is 4.17 eV in the ab plane and 3.69 along c, with a root mean square of 4.02. On their own k-mesh, these sums have 0.078 states per eV and atom at the Fermi level.", "The resistivity times λ is 25.8 × 10⁻¹⁶ Ω m² in the ab plane and 33.0 along c, with a harmonic mean of 27.8."]}, "run_times": {"this_property": ["r²SCAN single point with band energies (14 atoms, 294 k-points, bands at 60 k-points): 13 s on 4 vCPUs (AMD EPYC).", "r²SCAN single point with band energies, 2 runs (14 atoms, 294 k-points): 8 s (bands at 147 k-points) and 12 s (bands at 320 k-points) on 16 vCPUs (AMD EPYC).", "BoltzTraP2, band interpolation and Boltzmann transport, 2 runs (14 atoms, 2 bands): 5 s (60 irreducible k-points) and 5 s (147 irreducible k-points) on 4 vCPUs (AMD EPYC).", "Together these used 6.9 vCPU-minutes."]}}